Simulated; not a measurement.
{"formula": "C11H7Cl2NS", "space_group": "P2_1", "property": "refractive index and optical absorption", "method": {"name": "r²SCAN+rVV10 by independent particles, moved to HSE06's gap, without excitons, local fields, phonons or spin–orbit coupling", "program": "dft", "known_error": "In our tests on three crystals of molecules or rare-gas atoms the refractive index was 6 to 9% too high, partly because their relaxed cells are denser than the measured ones."}, "notes": ["Local fields, which are strong in a molecule or a molecular ion, would lower the index most along its bonds, and can halve the birefringence.", "The onsets rest on HSE06's gap, which is too narrow in such crystals, and leave out excitons, which lower a real edge and so take back much of that error, or reverse it. In our two tests, that gap lay 0.3 and 0.4 eV above the measured edge of absorption.", "Coordinates of k are in the reciprocal axes of the conventional cell.", "The remaining notes are on the crystal's structure and ground state.", "In a crystal of molecules, the gap in r²SCAN+rVV10 was typically 35 to 45% narrower than by G₀W₀ in our tests."], "structure": {"cell": {"a": 7.347, "b": 7.949, "c": 8.757, "beta": 94.29}, "sites": [["C", "2a", 0.0192, 0, 0.2876], ["C", "2a", 0.1214, 0.1171, 0.0562], ["C", "2a", 0.1417, 0.379, 0.4586], ["C", "2a", 0.1482, 0.5776, 0.7529], ["C", "2a", 0.1574, 0.0194, 0.1869], ["C", "2a", 0.1578, 0.468, 0.3231], ["C", "2a", 0.1689, 0.6678, 0.8881], ["C", "2a", 0.2853, 0.2792, 0.5203], ["C", "2a", 0.3207, 0.4603, 0.252], ["C", "2a", 0.4479, 0.2742, 0.4495], ["C", "2a", 0.4662, 0.366, 0.3163], ["H", "2a", 0.0455, 0.5438, 0.2743], ["H", "2a", 0.261, 0.5655, 0.6811], ["H", "2a", 0.2689, 0.2067, 0.623], ["H", "2a", 0.2989, 0.726, 0.9239], ["H", "2a", 0.3334, 0.5295, 0.1468], ["H", "2a", 0.4057, 0.8646, 0.7372], ["H", "2a", 0.4401, 0.6984, 0.5009], ["N", "2a", 0.0362, 0.6893, 0.9828], ["S", "2a", 0.0688, 0.8823, 0.4547], ["Cl", "2a", 0.2931, 0.1479, 0.9325], ["Cl", "2a", 0.3638, 0.9209, 0.2241]], "relaxed_in": "r²SCAN+rVV10", "starting_structure": "a measured one from the Crystallography Open Database"}, "values": {"refractive_index_at_long_wavelengths": 1.88, "electronic_permittivity": 3.54, "refractive_index_at_589_nm": 1.94, "refractive_index_at_589_nm_by_polarisation": {"along b": 1.77, "at 44° from c": 1.92, "at 40° from a": 2.12}, "birefringence_at_long_wavelengths": 0.312, "birefringence_at_589_nm": 0.346, "abbe_number": 20, "onset_of_direct_absorption_at_1_per_μm_eV": 4.4, "onset_above_band_gap_eV": 0.11, "onset_of_direct_absorption_at_10_per_μm_eV": 4.4, "direct_absorption_at_589_nm_per_μm": 0, "efficiency_of_an_ideal_solar_cell_0.5_μm_thick_by_direct_absorption_percent": 0.0}, "ground_state": {"method": "r²SCAN+rVV10", "program": "dft", "energy_above_hull_meV_per_atom": 286, "magnetic_order": "none"}, "notes_on_the_results": {"notes": ["Every transition is moved up by 0.78 eV, which makes the least direct gap 4.40 eV, as in HSE06. The band gap in HSE06 is 4.29 eV, and without phonons nothing is absorbed between the two.", "The transition across r²SCAN+rVV10's least direct gap, at a point near k = (0.21, 0.09, 0.13), is weak: its Kane energy 2|p|²/m is 0.96 eV, as a mean over polarisations. The first transition at that point whose mean Kane energy is 1 eV or more lies 0.87 eV higher. But absorption is strong just above that gap, so the transition across the least direct gap doesn't describe the edge.", "The polarisations' onsets lie close together: their spread, from where one reaches 1 per μm to where all do, is 0.08 eV.", "Up to 11 eV, the mean ε₂, smoothed by 0.1 eV, has peaks of 3.2 at 4.5 eV, 5.9 at 5.4 eV and 1.8 at 9.2 eV.", "The remaining notes are on the crystal's structure and ground state.", "Its volume ends 7% smaller than in the measured structure from which it began. The calculation leaves out thermal and zero-point expansion."]}, "run_times": {"this_property": ["HSE06 single point with band energies (44 atoms, 12 k-points, bands at 8 k-points): 35 s on 16 vCPUs (AMD EPYC).", "r²SCAN+rVV10 single point with independent-particle optics (44 atoms, 36 k-points, 193 bands, k·p interpolation between the k-points): 33 s on 16 vCPUs (AMD EPYC).", "r²SCAN+rVV10 single point with independent-particle optics (44 atoms, 36 k-points, 1 k-point for the optics, 71 empty bands): 56 s on 16 vCPUs (Intel Xeon).", "Together these used 33 vCPU-minutes."]}}